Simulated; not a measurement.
{"material": "SrTiO₃/LaAl₀.₂₅Sc₀.₇₅O₃ on K₀.₅Ag₀.₅NbO₃(001)", "family": "junctions of perovskite oxides", "design": {"substrate": "K0.5Ag0.5NbO3", "face": "001", "first": "SrTiO3", "second": "LaAl0.25Sc0.75O3"}, "junction": "SrTiO₃/LaAl₀.₂₅Sc₀.₇₅O₃ on K₀.₅Ag₀.₅NbO₃(001)", "structure": "perovskite", "substrate": "K₀.₅Ag₀.₅NbO₃", "face": "(001)", "method": {"program": "dft", "version": "0.2.0 for most permittivities and relaxations of superlattices", "settings": "PAW at 520 eV. Each layer is relaxed in r²SCAN as a strained bulk crystal. Its band edges are those of a dielectric-dependent hybrid, which is PBE0 with its share of exact exchange set once to the inverse of the layer's electronic permittivity in r²SCAN. r²SCAN adds the shifts from a finer k-mesh and from spin–orbit coupling. The potentials at the atoms of an r²SCAN superlattice line up the two layers, whose middles are held while the interfaces relax, and the barriers are the mean of its two interfaces'."}, "check_against_measurements": {"summary": "The barrier for holes was compared with five measured junctions (Schafranek et al., 2011; Treske et al., 2015; Baniecki et al., 2017; Kim et al., 2019; Hoffmann et al., 2026), which are too few for a verdict. Two of the five are photoemission values that their authors think 0.3 and 0.4 eV too small, and two more junctions were left out since laboratories disagree. Its mean error was 0.58 eV in a value, more than the measured values' mean size of 0.34 eV, and 0.43 eV in a change between two junctions, which beats predicting no change (0.73 eV) only through one of the five. Two barriers calculated as 1.1 eV were measured as 0.16 and 0.30 eV, and one calculated as −0.54 eV as 0.15 eV. HSE06, which hadn't been chosen beforehand, did better on the same five, with 0.37 eV in a value and 0.16 eV in a change. The barrier for electrons did worse than predicting no change, with a mean error of 1.2 eV on six junctions, whose values were derived from valence offsets and gaps, or from tunnelling fits that their authors call underestimates (Kim et al., 2017 and 2019; Cho et al., 2021). Alloys and the gaps are unchecked.", "properties": {"barrier for holes": {"bar": "missed, with too few cases, an error in a change of 0.43 eV, against a bar of 0.35 and 0.73 for predicting no change, and an error in a value of 0.58 eV, against a bar of 0.17", "least_change_taken_as_resolved": "0.75 eV"}}, "failed": {"barrier for electrons": "an error in a change of 0.83 eV, against a bar of 0.13 and 0.27 for predicting no change"}}, "warnings": "An alloy is one small ordered cell, the interfaces are undoped, and the atoms don't vibrate. Whether a layer could be grown, or would relax its strain, separate or take another structure, is untested. Each bulk layer keeps a centre of inversion, so a ferroelectric is calculated unpolarised. The superlattice's free planes can polarise. In five junctions with a titanate, barring their moves in the plane changed the r²SCAN line-up by up to 0.05 eV. Relaxed in the DFT code's r²SCAN, eleven alloys' lattice constants lay from 0.1% below to 0.8% above the interpolated ones, so an alloy's strains can be out by that much. Two B cations in equal amounts are in rock-salt order, whose gap may be far from a random alloy's. The layers share an AO plane at one interface and a BO₂ plane at the other, and the barriers are the mean of the two. Those planes leave no charge even where the cations' valences differ, so any electron gas is left out.", "definitions": "The barrier for electrons is the second layer's conduction edge less the first's, and that for holes is the first's valence edge less the second's. Of the four methods, the last is the result, and the only one that the check against measurements speaks of. The substrate only sets the lattice in the plane. Strain is positive under tension, against a lattice that in an alloy is interpolated linearly between calculated ones.", "barriers_from_the_first_layer_into_the_second_eV": {"r²SCAN": {"electrons": 2.323, "holes": -0.025}, "HSE06": {"electrons": 2.532, "holes": -0.001}, "dielectric-dependent hybrid": {"electrons": 2.659, "holes": 0.232}, "that hybrid with spin–orbit coupling": {"electrons": 2.669, "holes": 0.227}}, "calculated_alignment": "straddling (type I)", "layers": [{"material": "SrTiO₃", "is_an_ordered_model_of_an_alloy": false, "strains_along_the_cell_vectors_in_the_plane_percent": [1.43, 1.43], "principal_strains_in_the_plane_percent": [1.43, 1.43], "strain_along_the_growth_percent": -0.93, "mean_bonds_A": {"Ti–O": 1.969}, "mean_B_O_B_angles_degrees": {"in the plane": 174.4, "across the plane": 171.7}, "electronic_permittivity_r2scan": 5.68, "share_of_exact_exchange": 0.176, "orbitals_of_the_edges_r2scan": {"valence": {"O 2p": 0.998}, "conduction": {"O 2p": 0.007, "Ti 3d": 0.993}}, "gap_eV": {"r²SCAN": 2.261, "HSE06": 3.341, "dielectric-dependent hybrid": 3.408, "that hybrid with spin–orbit coupling": 3.401}, "structure_before_relaxing_A": {"symbols": ["O", "O", "O", "O", "O", "O", "O", "O", "O", "O", "O", "O", "Ti", "Ti", "Ti", "Ti", "Sr", "Sr", "Sr", "Sr"], "cell": [[5.603, 0.0, 0.0], [0.0, 5.603, 0.0], [0.0, 0.0, 7.745725]], "positions": [[1.260675, 1.540825, -0.193646], [4.062175, 1.260675, 0.193646], [1.540825, 4.342325, -0.193646], [4.342325, 4.062175, 0.193646], [0.280146, 0.0, 1.936431], [2.521354, 2.8015, 1.936431], [1.260675, 1.540825, 4.066508], [4.062175, 1.260675, 3.679216], [1.540825, 4.342325, 4.066508], [4.342325, 4.062175, 3.679216], [-0.280146, 0.0, 5.809294], [3.081646, 2.8015, 5.809294], [0.0, 0.0, 0.0], [2.8015, 2.8015, 0.0], [0.0, 0.0, 3.872862], [2.8015, 2.8015, 3.872862], [2.8015, 0.0, 1.936431], [0.0, 2.8015, 1.936431], [2.8015, 0.0, 5.809294], [0.0, 2.8015, 5.809294]]}, "structure_after_relaxing_A": {"symbols": ["O", "O", "O", "O", "O", "O", "O", "O", "O", "O", "O", "O", "Ti", "Ti", "Ti", "Ti", "Sr", "Sr", "Sr", "Sr"], "cell": [[5.603, 0.0, 0.0], [0.0, 5.603, 0.0], [0.0, 0.0, 7.739188]], "positions": [[1.400518, 1.400998, 7.642929], [4.202018, 1.400502, 0.09626], [1.400982, 4.202498, 7.642929], [4.202482, 4.202002, 0.09626], [0.139796, 1.1e-05, 1.934797], [2.661704, 2.801511, 1.934797], [1.400518, 1.400998, 3.965854], [4.202018, 1.400502, 3.773335], [1.400982, 4.202498, 3.965854], [4.202482, 4.202002, 3.773335], [5.463204, -1.1e-05, 5.804391], [2.941296, 2.801489, 5.804391], [0.0, 0.0, -0.0], [2.8015, 2.8015, -0.0], [0.0, 0.0, 3.869594], [2.8015, 2.8015, 3.869594], [2.799421, -3.6e-05, 1.934797], [0.002079, 2.801464, 1.934797], [2.803579, 3.6e-05, 5.804391], [-0.002079, 2.801536, 5.804391]]}}, {"material": "LaAl₀.₂₅Sc₀.₇₅O₃", "is_an_ordered_model_of_an_alloy": true, "strains_along_the_cell_vectors_in_the_plane_percent": [-0.66, -0.66], "principal_strains_in_the_plane_percent": [-0.66, -0.66], "strain_along_the_growth_percent": 0.78, "mean_bonds_A": {"Al–O": 1.948, "Sc–O": 2.082}, "mean_B_O_B_angles_degrees": {"in the plane": 152.8, "across the plane": 153.2}, "electronic_permittivity_r2scan": 4.59, "share_of_exact_exchange": 0.218, "orbitals_of_the_edges_r2scan": {"valence": {"O 2p": 0.972, "La 5p": 0.009, "La 5d": 0.009}, "conduction": {"O 2p": 0.036, "Sc 3d": 0.55, "La 5d": 0.145, "La 4f": 0.268}}, "gap_eV": {"r²SCAN": 4.559, "HSE06": 5.873, "dielectric-dependent hybrid": 6.298, "that hybrid with spin–orbit coupling": 6.298}, "structure_before_relaxing_A": {"symbols": ["O", "O", "O", "O", "O", "O", "O", "O", "O", "O", "O", "O", "Al", "Sc", "Sc", "Sc", "La", "La", "La", "La"], "cell": [[5.603, 0.0, 0.0], [0.0, 5.603, 0.0], [0.0, 0.0, 8.008565]], "positions": [[1.260675, 1.540825, -0.200193], [4.062175, 1.260675, 0.200193], [1.540825, 4.342325, -0.200193], [4.342325, 4.062175, 0.200193], [0.280179, 0.0, 2.002141], [2.521321, 2.8015, 2.002141], [1.260675, 1.540825, 4.204475], [4.062175, 1.260675, 3.804089], [1.540825, 4.342325, 4.204475], [4.342325, 4.062175, 3.804089], [-0.280179, 0.0, 6.006423], [3.081679, 2.8015, 6.006423], [0.0, 0.0, 0.0], [2.8015, 2.8015, 0.0], [0.0, 0.0, 4.004282], [2.8015, 2.8015, 4.004282], [2.8015, 0.0, 2.002141], [0.0, 2.8015, 2.002141], [2.8015, 0.0, 6.006423], [0.0, 2.8015, 6.006423]]}, "structure_after_relaxing_A": {"symbols": ["O", "O", "O", "O", "O", "O", "O", "O", "O", "O", "O", "O", "Al", "Sc", "Sc", "Sc", "La", "La", "La", "La"], "cell": [[5.603, 0.0, 0.0], [0.0, 5.603, 0.0], [0.023513, 0.01273, 8.039559]], "positions": [[1.209076, 1.511855, 7.703993], [4.12104, 1.190559, 0.339406], [1.505473, 4.425172, 7.700153], [4.417437, 4.103875, 0.335567], [0.464766, 0.103674, 1.913368], [2.335013, 2.922993, 1.998229], [1.117314, 1.701092, 4.386386], [3.92259, 1.108874, 3.635151], [1.703923, 4.506856, 4.404408], [4.509199, 3.914639, 3.653173], [5.161747, -0.090944, 6.126191], [3.2915, 2.692737, 6.04133], [0.0, -0.0, 0.0], [2.8015, 2.8015, -0.0], [0.011756, 0.006365, 4.01978], [2.813256, 2.807865, 4.01978], [2.849276, -0.163742, 1.959547], [-0.032029, 2.617182, 1.957449], [2.777237, 0.176472, 6.080012], [0.055542, 2.998548, 6.08211]]}}], "superlattice": {"thicknesses_A": {"LaAl₀.₂₅Sc₀.₇₅O₃": 22.1, "SrTiO₃": 25.2}, "atoms_held": [1, 3, 6, 8, 11, 14, 17, 20, 23, 26, 29, 31, 34, 36, 39, 42, 45, 48, 51, 53, 56, 59, 63, 66, 70, 73, 76, 79, 82, 85, 89, 92, 95, 98, 102, 105, 108, 111, 115, 118], "structure_before_relaxing_A": {"symbols": ["O", "O", "O", "O", "O", "O", "O", "O", "O", "O", "O", "O", "O", "O", "O", "O", "O", "O", "O", "O", "O", "O", "O", "O", "O", "O", "O", "O", "O", "O", "O", "O", "O", "Al", "Al", "Al", "Sc", "Sc", "Sc", "Sc", "Sc", "Sc", "Sc", "Sc", "La", "La", "La", "La", "La", "La", "La", "La", "La", "La", "La", "O", "O", "O", "O", "O", "O", "O", "O", "O", "O", "O", "O", "O", "O", "O", "O", "O", "O", "O", "O", "O", "O", "O", "O", "O", "O", "O", "O", "O", "O", "O", "O", "O", "O", "O", "O", "O", "O", "O", "Ti", "Ti", "Ti", "Ti", "Ti", "Ti", "Ti", "Ti", "Ti", "Ti", "Ti", "Ti", "Ti", "Sr", "Sr", "Sr", "Sr", "Sr", "Sr", "Sr", "Sr", "Sr", "Sr", "Sr", "Sr", "Sr"], "cell": [[5.603, 0.0, 0.0], [0.0, 5.603, 0.0], [0.064661, 0.035008, 47.261148]], "positions": [[1.250224, 1.534132, 46.925582], [1.209076, 1.511855, 7.703993], [1.232589, 1.524585, 15.743552], [4.144553, 1.203289, 8.378965], [4.168066, 1.216019, 16.418524], [1.546621, 4.447449, 46.921742], [1.505473, 4.425172, 7.700153], [1.528986, 4.437902, 15.739712], [4.44095, 4.116605, 8.375126], [4.464463, 4.129335, 16.414685], [0.464766, 0.103674, 1.913368], [0.488279, 0.116404, 9.952927], [0.511792, 0.129134, 17.992486], [2.335013, 2.922993, 1.998229], [2.358526, 2.935723, 10.037788], [2.382039, 2.948453, 18.077347], [1.117314, 1.701092, 4.386386], [1.140827, 1.713822, 12.425945], [1.16434, 1.726552, 20.465504], [3.92259, 1.108874, 3.635151], [3.946103, 1.121604, 11.67471], [3.969616, 1.134334, 19.714269], [1.703923, 4.506856, 4.404408], [1.727436, 4.519586, 12.443967], [1.750949, 4.532316, 20.483526], [4.509199, 3.914639, 3.653173], [4.532712, 3.927369, 11.692732], [4.556225, 3.940099, 19.732291], [5.161747, 5.512056, 6.126191], [5.18526, 5.524786, 14.16575], [3.2915, 2.692737, 6.04133], [3.315013, 2.705467, 14.080889], [3.338526, 2.718197, 22.120448], [0.0, -0.0, -0.0], [0.023513, 0.01273, 8.039559], [0.047026, 0.02546, 16.079118], [2.825013, 2.81423, 8.039559], [2.848526, 2.82696, 16.079118], [0.011756, 0.006365, 4.01978], [0.035269, 0.019095, 12.059339], [0.058782, 0.031825, 20.098898], [2.813256, 2.807865, 4.01978], [2.836769, 2.820595, 12.059339], [2.860282, 2.833325, 20.098898], [2.849276, 5.439258, 1.959547], [2.872789, 5.451988, 9.999106], [2.896302, 5.464718, 18.038665], [5.570971, 2.617182, 1.957449], [5.594484, 2.629912, 9.997008], [5.617997, 2.642642, 18.036567], [2.777237, 0.176472, 6.080012], [2.80075, 0.189202, 14.119571], [0.055542, 2.998548, 6.08211], [0.079055, 3.011278, 14.121669], [0.102568, 3.024008, 22.161228], [1.465179, 1.436006, 23.947325], [1.465179, 1.436006, 31.686513], [1.465179, 1.436006, 39.425701], [4.266679, 1.43551, 24.139844], [4.266679, 1.43551, 31.879032], [4.266679, 1.43551, 39.61822], [4.202018, 1.400502, 0.09626], [1.465643, 4.237506, 23.947325], [1.465643, 4.237506, 31.686513], [1.465643, 4.237506, 39.425701], [4.267143, 4.23701, 24.139844], [4.267143, 4.23701, 31.879032], [4.267143, 4.23701, 39.61822], [4.202482, 4.202002, 0.09626], [0.204457, 0.035018, 25.978381], [0.204457, 0.035018, 33.717569], [0.204457, 0.035018, 41.456757], [2.726365, 2.836518, 25.978381], [2.726365, 2.836518, 33.717569], [2.726365, 2.836518, 41.456757], [1.465179, 1.436006, 28.009438], [1.465179, 1.436005, 35.748626], [1.465179, 1.436005, 43.487814], [4.266679, 1.43551, 27.816919], [4.266679, 1.43551, 35.556107], [4.266679, 1.43551, 43.295295], [1.465643, 4.237506, 28.009438], [1.465643, 4.237506, 35.748626], [1.465643, 4.237506, 43.487814], [4.267143, 4.23701, 27.816919], [4.267143, 4.23701, 35.556107], [4.267143, 4.23701, 43.295295], [5.527865, 0.034996, 22.108787], [5.527865, 0.034996, 29.847975], [5.527865, 0.034996, 37.587163], [5.527865, 0.034996, 45.326351], [3.005957, 2.836497, 29.847975], [3.005957, 2.836497, 37.587163], [3.005957, 2.836497, 45.326351], [0.064661, 0.035007, 24.043584], [0.064661, 0.035007, 31.782772], [0.064661, 0.035007, 39.52196], [2.866161, 2.836508, 24.043584], [2.866161, 2.836508, 31.782772], [2.866161, 2.836507, 39.52196], [2.8015, 2.8015, -0.0], [0.064661, 0.035007, 27.913178], [0.064661, 0.035007, 35.652366], [0.064661, 0.035007, 43.391554], [2.866161, 2.836507, 27.913178], [2.866161, 2.836507, 35.652366], [2.866161, 2.836507, 43.391554], [2.864082, 0.034971, 25.978381], [2.864082, 0.034971, 33.717569], [2.864082, 0.034971, 41.456757], [0.06674, 2.836472, 25.978381], [0.06674, 2.836472, 33.717569], [0.06674, 2.836472, 41.456757], [2.86824, 0.035043, 22.108787], [2.86824, 0.035043, 29.847975], [2.86824, 0.035043, 37.587163], [2.86824, 0.035043, 45.326351], [0.062582, 2.836544, 29.847975], [0.062582, 2.836544, 37.587163], [0.062582, 2.836544, 45.326351]]}, "structure_after_relaxing_A": {"symbols": ["O", "O", "O", "O", "O", "O", "O", "O", "O", "O", "O", "O", "O", "O", "O", "O", "O", "O", "O", "O", "O", "O", "O", "O", "O", "O", "O", "O", "O", "O", "O", "O", "O", "Al", "Al", "Al", "Sc", "Sc", "Sc", "Sc", "Sc", "Sc", "Sc", "Sc", "La", "La", "La", "La", "La", "La", "La", "La", "La", "La", "La", "O", "O", "O", "O", "O", "O", "O", "O", "O", "O", "O", "O", "O", "O", "O", "O", "O", "O", "O", "O", "O", "O", "O", "O", "O", "O", "O", "O", "O", "O", "O", "O", "O", "O", "O", "O", "O", "O", "O", "Ti", "Ti", "Ti", "Ti", "Ti", "Ti", "Ti", "Ti", "Ti", "Ti", "Ti", "Ti", "Ti", "Sr", "Sr", "Sr", "Sr", "Sr", "Sr", "Sr", "Sr", "Sr", "Sr", "Sr", "Sr", "Sr"], "cell": [[5.603, 0.0, 0.0], [0.0, 5.603, 0.0], [0.064661, 0.035008, 47.261148]], "positions": [[1.511686, 1.392689, 47.141638], [1.209076, 1.511855, 7.703993], [1.230877, 1.525684, 15.735668], [4.144553, 1.203289, 8.378965], [4.167035, 1.219386, 16.409778], [1.442857, 4.204772, 47.143864], [1.505473, 4.425172, 7.700153], [1.525392, 4.437566, 15.73658], [4.44095, 4.116605, 8.375126], [4.459147, 4.133819, 16.413855], [0.358299, 0.061205, 1.904005], [0.488279, 0.116404, 9.952927], [0.496479, 0.128606, 17.969636], [2.457449, 2.867043, 1.93686], [2.358526, 2.935723, 10.037788], [2.396732, 2.92881, 18.067397], [1.084762, 1.737961, 4.314631], [1.140827, 1.713822, 12.425945], [1.109964, 1.765101, 20.406939], [3.859435, 1.06123, 3.662496], [3.946103, 1.121604, 11.67471], [3.968687, 1.142442, 19.706926], [1.724244, 4.53538, 4.323069], [1.727436, 4.519586, 12.443967], [1.722817, 4.509451, 20.369743], [4.554425, 3.870863, 3.675052], [4.532712, 3.927369, 11.692732], [4.557376, 3.923807, 19.790534], [5.170922, 5.516161, 6.113272], [5.18526, 5.524786, 14.16575], [3.271816, 2.699978, 6.024854], [3.315013, 2.705467, 14.080889], [3.240539, 2.777456, 22.173728], [0.023361, -0.040286, 0.024989], [0.023513, 0.01273, 8.039559], [0.040898, 0.029925, 16.06918], [2.825013, 2.81423, 8.039559], [2.848753, 2.8264, 16.075672], [-0.011024, 0.02352, 4.001308], [0.035269, 0.019095, 12.059339], [0.077412, 0.031124, 20.03755], [2.824748, 2.816965, 3.998671], [2.836769, 2.820595, 12.059339], [2.83483, 2.828748, 20.087143], [2.806145, 5.516642, 1.894859], [2.872789, 5.451988, 9.999106], [2.888043, 5.4673, 18.042097], [5.592021, 2.723205, 1.903069], [5.594484, 2.629912, 9.997008], [5.614726, 2.653531, 18.039011], [2.773555, 0.175716, 6.056283], [2.80075, 0.189202, 14.119571], [0.052082, 2.999969, 6.064893], [0.079055, 3.011278, 14.121669], [0.082647, 3.030267, 22.06928], [1.36729, 1.505065, 23.841529], [1.465179, 1.436006, 31.686513], [1.440173, 1.506077, 39.433615], [4.231844, 1.385605, 24.257129], [4.266679, 1.43551, 31.879032], [4.218073, 1.434246, 39.640704], [4.231836, 1.391635, 0.26176], [1.514331, 4.254149, 23.84767], [1.465643, 4.237506, 31.686513], [1.494276, 4.302447, 39.434832], [4.297939, 4.182498, 24.257217], [4.267143, 4.23701, 31.879032], [4.309405, 4.23098, 39.64192], [4.229333, 4.214039, 0.275632], [0.301143, 0.015077, 25.986713], [0.204457, 0.035018, 33.717569], [0.222207, 0.069419, 41.483386], [2.661393, 2.818027, 25.987769], [2.726365, 2.836518, 33.717569], [2.707736, 2.870945, 41.485897], [1.521045, 1.415559, 28.04875], [1.465179, 1.436005, 35.748626], [1.478913, 1.465125, 43.554451], [4.328285, 1.451158, 27.790966], [4.266679, 1.43551, 35.556107], [4.253028, 1.455682, 43.311336], [1.476533, 4.203219, 28.051207], [1.465643, 4.237506, 35.748626], [1.457923, 4.260383, 43.55194], [4.271678, 4.268858, 27.794419], [4.267143, 4.23701, 35.556107], [4.280094, 4.257776, 43.310657], [5.348433, -0.062529, 22.169385], [5.527039, 0.03475, 29.849465], [5.527865, 0.034996, 37.587163], [5.480253, 0.044953, 45.399468], [3.04229, 2.833038, 29.852668], [3.005957, 2.836497, 37.587163], [3.083392, 2.863903, 45.365789], [0.021792, 0.174427, 24.040799], [0.064661, 0.035007, 31.782772], [0.07311, -0.064793, 39.561543], [2.890209, 2.965097, 24.053839], [2.866161, 2.836508, 31.782772], [2.864347, 2.737963, 39.524678], [2.743678, 2.760256, -0.01842], [-0.00904, 0.062838, 27.904492], [0.064661, 0.035007, 35.652366], [0.057815, -0.079155, 43.488898], [2.777705, 2.859835, 27.927658], [2.866161, 2.836507, 35.652366], [2.869574, 2.722648, 43.396523], [2.840512, 0.08338, 26.025702], [2.864082, 0.034971, 33.717569], [2.865154, -0.05255, 41.47684], [0.052358, 2.888704, 26.015792], [0.06674, 2.836472, 33.717569], [0.067849, 2.751024, 41.47815], [2.830471, 0.186745, 22.103515], [2.848217, 0.03844, 29.872325], [2.86824, 0.035043, 37.587163], [2.871209, -0.037193, 45.347434], [0.037083, 2.840953, 29.865341], [0.062582, 2.836544, 37.587163], [0.056112, 2.771556, 45.354459]]}}, "run_times": ["r²SCAN relaxation of a strained layer in the DFT code, 4 runs (20 atoms): 29 to 79 s each on 16 vCPUs (Intel Xeon).", "r²SCAN bands and permittivity of a strained layer in the DFT code, 2 runs (20 atoms): 47 to 84 s each on 16 vCPUs (AMD EPYC).", "r²SCAN, HSE06, dielectric-dependent hybrid and spin–orbit levels of a strained layer in the DFT code, 2 runs (20 atoms): 113 to 211 s each on 16 vCPUs (Intel Xeon).", "r²SCAN relaxation of the superlattice (120 atoms): 295 s on 16 vCPUs (Intel Xeon)."]}